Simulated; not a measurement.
{"formula": "KAg5S3", "space_group": "P-62c", "property": "band gap", "method": {"name": "HSE06, without phonons or spin–orbit coupling, but for the values that name the coupling", "program": "dft", "known_error": "In our tests on 80 compounds of Cu or Ag, HSE06 missed the measured gap by 0.35 eV on average, and was usually too narrow."}, "values": {"band_gap_eV": 1.2, "gap_type": "direct", "valence_top_at": "Γ", "conduction_bottom_at": "Γ", "least_direct_gap_eV": 1.2, "band_gap_with_spin_orbit_eV": 1.14}, "structure": {"cell": {"a": 13.358, "c": 7.929}, "sites": [["K", "2a", 0, 0, 0], ["K", "4f", "1/3", "2/3", 0.0006], ["Ag", "6g", 0.475, 0, 0], ["Ag", "6h", 0.3085, 0.0036, 0.25], ["Ag", "6h", 0.3574, 0.3579, 0.25], ["Ag", "12i", 0.1541, 0.8208, 0.0004], ["S", "6h", 0.0895, 0.8728, 0.25], ["S", "6h", 0.1167, 0.5397, 0.25], ["S", "6h", 0.449, 0.2239, 0.25]], "relaxed_in": "r²SCAN", "starting_structure": "a measured one from the Crystallography Open Database"}, "ground_state": {"method": "r²SCAN", "program": "dft", "energy_above_hull_meV_per_atom": 0, "band_gap_eV": 0.82, "magnetic_order": "none"}, "notes_on_the_results": {"notes": ["The gap with spin–orbit coupling is HSE06's, less the 0.06 eV that the coupling takes from the gap in r²SCAN on this structure."]}, "run_times": {"this_property": ["HSE06 single point, 2 runs (54 atoms, 12 k-points): 97 s to 2.7 min each on 32 vCPUs (Intel Xeon).", "r²SCAN+SOC single point with band energies (54 atoms, 16 k-points, with a search for the band edges over many further k-points): 21 min on 16 vCPUs (Intel Xeon).", "Together these used 7.9 vCPU-hours.", "Of these, the runs added for a study of the band edges with spin–orbit coupling (methods run: r²SCAN+SOC) used 5.6 vCPU-hours.", "A calculation may also rest on runs that weren't added for it."]}}